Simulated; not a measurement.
{"formula": "MnSiO3", "space_group": "Pbcn", "property": "relaxed structure and formation energy", "method": {"name": "r²SCAN+U (U = 1.7 eV on Mn)", "program": "dft", "known_error": "On oxides and halides with a U in our tests, it missed measured formation enthalpies by 0.03 eV per atom and volumes by 1% on average. Its competing phases and elements may have used one too. Put on one zero, their energies agreed within 0.13 meV per atom in nine of ten, but about one magnetic run in fifty ended in another state."}, "notes": ["A learned potential took the relaxation's first steps, and DFT finished it. No distortion of lower symmetry was looked for, except any that an order of spins or orbitals brings, so the crystal may be unstable against one.", "The hull is built from a list of measured and predicted phases of these elements, in the same method. Most of those were relaxed by a learned potential and then loosely by DFT, which in a few left the potential's cell as it was.", "The energies of the metals with a U, and of O₂, F₂ and Cl₂, each have a shift that is fitted to measured formation enthalpies.", "A label such as Mn1 counts that element's sites, in the structure's order.", "The formation energy is relative to Mn's fitted energy, diamond Si and O₂'s fitted energy.", "In our tests on oxides of divalent Mn or Ni, the gap in r²SCAN with a U was mostly too narrow, by up to 1.8 eV.", "r²SCAN+U can choose the wrong magnetic order, or give one to a crystal that really has none."], "caution": "Some of these results are doubtful; see the notes after them.", "values": {"formation_energy_eV_per_atom": -2.705, "energy_above_hull_meV_per_atom": 6, "band_gap_eV": 3.17, "gap_is_direct": false, "least_direct_gap_eV": 3.21, "density_g_per_cm3": 3.73, "volume_Å3_per_atom": 11.66, "magnetic_order": "antiferromagnetic", "kind_of_order_is_decided_in_this_method": true, "net_moment_μB_per_formula_unit": 0.0, "dimensions_of_bonding": 3, "is_polar": false, "nearest_neighbours_Å": {"Si–O": 1.6, "Mn–O": 2.08}, "neighbours": {"Mn1": "6 O (2 at 2.12, 2 at 2.16 and 2 at 2.28 Å) [MnO₆ octahedron, angles 79 to 97°]", "Mn2": "6 O (2 at 2.08, 2 at 2.15 and 2 at 2.60 Å)", "Si": "4 O at 1.60 to 1.66 Å [SiO₄ tetrahedron, angles 102 to 116°]", "O1": "1 Si at 1.62 Å and 3 Mn (1 at 2.15, 1 at 2.16 and 1 at 2.28 Å)", "O2": "1 Si at 1.60 Å and 2 Mn at 2.08 and 2.12 Å", "O3": "2 Si at 1.65 and 1.66 Å (143° apart) and 1 Mn at 2.60 Å"}, "shortest_distances_of_other_pairs_Å": {"Mn–Si": 2.98, "Mn–Mn": 3.08, "Si–Si": 3.14}, "lowest_mixture_of_other_formulas": [{"formula": "Mn2SiO4", "space_group": "Pnma", "share_of_atoms": 0.7, "formation_energy_eV_per_atom": -2.529, "structure_is_from": "the Materials Project"}, {"formula": "SiO2", "space_group": "P3_221", "share_of_atoms": 0.3, "formation_energy_eV_per_atom": -3.12, "structure_is_from": "the Materials Project"}], "energy_above_that_mixture_meV_per_atom": 1}, "measured": ["Measured on MnSiO3 (rhodonite, P-1): density 3.6 g/cm³ (specific gravity, natural gem mineral).", "Measured on MnSiO3 (rhodonite, triclinic, P-1): density 3.72 g/cm³.", "Measured on MnSiO3 (P-1): density 3.6 g/cm³ (293 K).", "Measured on MnSiO3 (P-1): formation enthalpy -315.7 kcal/mol (298 K, crystalline).", "Measured on MnSiO3 (P-1): formation enthalpy -302.5 kcal/mol, or -2.624 eV/atom (298 K).", "Measured on MnSiO3 (rhodonite, P-1): formation enthalpy -1320.9 kJ/mol (298.15 K).", "Measured on MnSiO3 (P-1): volume 11.60 Å³/atom (diffraction).", "Measured on MnSiO3 (P-1): volume 11.50 Å³/atom (diffraction)."], "structure": {"cell": {"a": 9.442, "b": 9.155, "c": 5.395}, "sites": [["Mn", "4c", 0, 0.1007, 0.25], ["Mn", "4c", 0, 0.7361, 0.25], ["Si", "8d", 0.2057, 0.4127, 0.0856], ["O", "8d", 0.123, 0.0914, 0.587], ["O", "8d", 0.1271, 0.258, 0.0656], ["O", "8d", 0.1504, 0.4969, 0.8308]], "relaxed_in": "r²SCAN+U (U = 1.7 eV on Mn)", "before_relaxation": {"source": "a calculated one from the Alexandria database", "space_group": "Pbcn", "cell": {"a": 9.579, "b": 9.232, "c": 5.472}, "sites": [["Mn", "4c", 0, 0.1001, 0.25], ["Mn", "4c", 0, 0.7313, 0.25], ["Si", "8d", 0.2077, 0.4123, 0.0786], ["O", "8d", 0.1219, 0.0934, 0.5843], ["O", "8d", 0.1256, 0.2596, 0.0676], ["O", "8d", 0.1535, 0.4896, 0.8163]]}}, "notes_on_the_results": {"notes": ["Through its 6 O, Mn1 shares edges with 5 Mn, and corners with 6 Si. Through its 6 O, Mn2 shares edges with 3 Mn and 2 Si, and corners with 4 Si. Through its 4 O, Si shares an edge with 1 Mn, and corners with 5 Mn and 2 Si (Si–O–Si 143°).", "The crystal lies 6 meV per atom above another structure of this formula, a measured one (COD 1544673) in space group P-1. That structure has a formation energy of −2.711 eV per atom and 11.6 Å³ per atom, and is listed with 70 atoms in its primitive cell. On its own mesh of k-points, that structure's gap is 3.2 eV in r²SCAN+U (a full calculation may find another magnetic order, and a gap that differs by about 1 eV).", "Occupations of the d shells' natural orbitals, out of 1 for each spin, with U = 1.7 eV on Mn: Mn1, majority 1.00 × 3, 0.99 × 2 and minority 0.09, 0.08, 0.03, 0.02 × 2; Mn2, majority 1.00 × 3, 0.99, 0.98 and minority 0.10, 0.06, 0.04, 0.03, 0.02.", "The band gap is indirect, from a point near k = (0.5, 0.5, 0.24) to Γ. The least direct gap lies at Γ. Here k is in the reciprocal axes of the conventional cell."]}, "run_times": {"relaxation_and_ground_state": ["The learned potential PET-OMat, first guess at the structure, which DFT may not use (40 atoms): 12 s on 4 vCPUs (AMD EPYC).", "r²SCAN+U single point, 63 runs (spin-polarised): from 7 s (40 atoms, 24 k-points, light settings) to 57 s (40 atoms, 90 k-points) on 16 vCPUs (AMD EPYC), summing to 17 min.", "r²SCAN+U relaxation, 4 runs (40 atoms, 24 k-points, spin-polarised): from 16 s to 45 s (both of those: 7 steps) on 16 vCPUs (AMD EPYC), summing to 2.2 min.", "r²SCAN+U single point with band energies, 2 runs (40 atoms, 90 k-points, spin-polarised): 45 s (bands at 36 k-points) and 47 s (bands at 10 k-points) on 16 vCPUs (AMD EPYC).", "Together these used 5.6 vCPU-hours."]}}